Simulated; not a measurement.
{"formula": "MgZr3Al", "space_group": "Cmcm", "property": "orbital make-up of the electronic states", "method": {"name": "r²SCAN, with Löwdin's projections of the states", "program": "our DFT code", "known_error": "In our tests on 61 crystals, our DFT code and VASP agreed within 0.05 eV on a centre and 1 point on a share nine times in ten, but another choice of orbitals often changes a share by 10 to 60% of itself, and typically moves a centre by 0.1 eV, or by 0.3 for an early metal's d and 0.7 for a metal's p."}, "notes": ["Our DFT code projects the states on free atoms' orbitals, made orthogonal by Löwdin's method, and our own script averages over energy, so counts and shares are approximate.", "A shell's centre is the mean energy of the middle 80% of its filled states, over all its element's atoms, and its marks are the means around their 10% and 90% points. Its count includes its share of the bonds, so a formally empty shell has one too.", "Energies are from the Fermi level, and states are counted down to −17 eV. A shell may have gaps between its marks, so its centre is a mean and needn't be a level. Weight in a distant band can pull a mark far out, and the centre too.", "Densities of states are of both spins, and are converged to about 5%, except beside narrow peaks and in dips. Those at the Fermi level are averaged over about 0.1 eV, so beside a steep edge they take in its tail.", "The rest of the states lies in shells that aren't named, such as most elements' outer s, or in no orbital, as between the atoms. Most metals' empty p shells aren't projected on, so their neighbours' counts and shares take in part of that weight."], "values": {"filled_shells": {"Zr 4d": {"electrons_per_atom": 3.2, "centre_eV": -1.4, "lower_mark_eV": -3.4, "upper_mark_eV": -0.3}, "Al 3p": {"electrons_per_atom": 2.5, "centre_eV": -2.25, "lower_mark_eV": -4.0, "upper_mark_eV": -0.7}}, "states_at_the_fermi_level_per_eV_per_atom": 0.71, "mean_states_per_eV_per_atom_in_ranges_from_the_fermi_level": {"−1.5 to 0 eV": 0.95, "−0.3 to 0 eV": 0.85, "0 to 0.3 eV": 0.78, "0 to 1.5 eV": 0.76}, "shares_at_the_fermi_level_percent": {"Zr 4d": 78, "Al 3p": 9, "the rest": 13}, "states_at_the_fermi_level_per_eV_per_atom_of_its_element": {"Zr 4d": 0.92, "Al 3p": 0.33}}, "structure": {"cell": {"a": 4.951, "b": 14.543, "c": 5.965}, "sites": [["Mg", "4c", 0, 0.0017, 0.25], ["Zr", "4c", 0, 0.7927, 0.25], ["Zr", "8f", 0, 0.3866, 0.0062], ["Al", "4c", 0, 0.1959, 0.25]], "relaxed_in": "r²SCAN", "starting_structure": "a calculated one from the Alexandria database"}, "ground_state": {"method": "r²SCAN", "program": "our DFT code", "energy_above_hull_meV_per_atom": 86, "magnetic_order": "none"}, "notes_on_the_results": {"notes": ["Within 1.5 eV of the Fermi level the density of states, per eV and atom and averaged over about 0.1 eV, is highest (1.19) at −0.60 eV. It stays above half of that from −2.58 to +1.28 eV, which reaches beyond those 1.5 eV. Within 1.5 eV of the Fermi level it is lowest (0.59) at +1.30 eV."]}, "run_times": {"this_property": ["Our DFT code, r²SCAN single point with density of states (10 atoms, 384 k-points, 2,156-point k-mesh for the density of states): 29 s on 16 vCPUs (AMD EPYC)."]}}